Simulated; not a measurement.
{"series": "A molecule breaks one of a surface atom's bonds (the etchant: H₂O; the proton's relay: a group of the surface; the surface: amorphous Si₃N₄ with 4.3 NH₂ and 4.3 NH per nm²; the site: 3; the atom's end groups at first: (OH); the kind of bond: one to the solid; the earlier steps' gas: H₂O)", "what_changes": "the number of earlier steps on that atom", "about": "These values are gathered from the members' own records, and the series may have further members that aren't given here. A pair of members is compared in the methods that have both. The methods disagree on it if two put it in opposite orders, each by more than any stated margin, and it's otherwise too close to tell if one is within that margin. Signs are counted likewise. A percentage is null where the mean size is within the margin. Agreement between methods doesn't show that they're right.", "quantities": [{"quantity": "the barrier from the lowest earlier minimum on the surface to the saddle, in eV", "methods_and_checks": ["Plane-wave PAW DFT on slabs in VASP 6.6.1, with no zero-point terms. A learned potential proposed the structures, r²SCAN+rVV10 converged them, and any other method is a single point on those. Where 17 saddles from the same search were set against experiments, mostly for small molecules on silicon and metals, r²SCAN+rVV10's energy from the gas was off by 0.38 eV on average (70% of their mean size), and too low in 16. Against seven measured activation energies of eliminations from silanes, halodisilanes and germanes in the gas, r²SCAN+rVV10 with zero-point terms was off by 0.18 eV on average (8%), and missed our mark on the changes between like reactions (0.28 eV off, or about 100% of their mean size). On those molecules ωB97M-V (7%) and CCSD(T) (5%) met our marks. The highest step of one atom's removal didn't predict the measured activation energies of eight whole etches of Si and SiO₂, and missed our mark. Three of those, all by halogens or their atoms, had a stage for which no path to a stable product was found, and the other five were off by 0.8 eV on average (about 80%). These checks, and any counts of repeated searches, are from calculations in our DFT code, another code. The quickest 26 of 28 steps that were searched afresh in both codes had the same sort of outcome, though in one a search found only a part of the path. Their r²SCAN+rVV10 barriers and other energies differed by a mean 0.018 eV (under 2%), and by at most 0.05 eV but for two reaction energies (0.13 and 0.28 eV), whose searches probably found different products. The other 2 weren't compared. RPBE has no dispersion term, so can put a state that dispersion binds, as it does a large adsorbed molecule, far too high. The methods' agreement is therefore also counted without it."], "members": [{"member": "0, (*N)₃Si(OH), bond to *N (a back bond)", "note": "Its own record lists a doubt.", "r²SCAN+rVV10": 2.26, "HSE06-D3(BJ)": 2.34, "rev-vdW-DF2": 2.24, "RPBE": 2.4}, {"member": "1, (*N)₂Si(OH)₂, bond to *N (a back bond)", "note": "No path was found."}, {"member": "2, (*N)Si(OH)₃, bond to *N (a back bond)", "note": "Its own record lists a doubt.", "r²SCAN+rVV10": 1.38, "HSE06-D3(BJ)": 1.45, "rev-vdW-DF2": 1.31, "RPBE": 1.23}], "agreement": {"margin": 0.03, "all methods but RPBE": {"on_each_member's_sign": {"agree": 2, "disagree": 0}, "on_each_pair's_order": {"agree": 1, "disagree": 0}}, "all methods": {"on_each_member's_sign": {"agree": 2, "disagree": 0}, "on_each_pair's_order": {"agree": 1, "disagree": 0}}, "HSE06-D3(BJ) against r²SCAN+rVV10": {"on_each_member's_sign": {"agree": 2, "disagree": 0}, "on_each_pair's_order": {"agree": 1, "disagree": 0}, "mean_difference": 0.075, "mean_absolute_difference_as_percent_of_the_mean_size": 4.1, "mean_absolute_difference_in_changes_between_members_as_percent_of_their_mean_size": 1.1}, "rev-vdW-DF2 against r²SCAN+rVV10": {"on_each_member's_sign": {"agree": 2, "disagree": 0}, "on_each_pair's_order": {"agree": 1, "disagree": 0}, "mean_difference": -0.045, "mean_absolute_difference_as_percent_of_the_mean_size": 2.5, "mean_absolute_difference_in_changes_between_members_as_percent_of_their_mean_size": 5.7}, "RPBE against r²SCAN+rVV10": {"on_each_member's_sign": {"agree": 2, "disagree": 0}, "on_each_pair's_order": {"agree": 1, "disagree": 0}, "mean_difference": -0.005, "mean_absolute_difference_as_percent_of_the_mean_size": 8.0, "mean_absolute_difference_in_changes_between_members_as_percent_of_their_mean_size": 33.0}}}, {"quantity": "the largest rise on the whole way from the reactants to the products, any desorption included, in eV", "methods_and_checks": ["Plane-wave PAW DFT on slabs in VASP 6.6.1, with no zero-point terms. A learned potential proposed the structures, r²SCAN+rVV10 converged them, and any other method is a single point on those. Where 17 saddles from the same search were set against experiments, mostly for small molecules on silicon and metals, r²SCAN+rVV10's energy from the gas was off by 0.38 eV on average (70% of their mean size), and too low in 16. Against seven measured activation energies of eliminations from silanes, halodisilanes and germanes in the gas, r²SCAN+rVV10 with zero-point terms was off by 0.18 eV on average (8%), and missed our mark on the changes between like reactions (0.28 eV off, or about 100% of their mean size). On those molecules ωB97M-V (7%) and CCSD(T) (5%) met our marks. The highest step of one atom's removal didn't predict the measured activation energies of eight whole etches of Si and SiO₂, and missed our mark. Three of those, all by halogens or their atoms, had a stage for which no path to a stable product was found, and the other five were off by 0.8 eV on average (about 80%). These checks, and any counts of repeated searches, are from calculations in our DFT code, another code. The quickest 26 of 28 steps that were searched afresh in both codes had the same sort of outcome, though in one a search found only a part of the path. Their r²SCAN+rVV10 barriers and other energies differed by a mean 0.018 eV (under 2%), and by at most 0.05 eV but for two reaction energies (0.13 and 0.28 eV), whose searches probably found different products. The other 2 weren't compared. RPBE has no dispersion term, so can put a state that dispersion binds, as it does a large adsorbed molecule, far too high. The methods' agreement is therefore also counted without it."], "members": [{"member": "0, (*N)₃Si(OH), bond to *N (a back bond)", "note": "Its own record lists a doubt.", "r²SCAN+rVV10": 2.26, "HSE06-D3(BJ)": 2.34, "rev-vdW-DF2": 2.24, "RPBE": 2.4}, {"member": "1, (*N)₂Si(OH)₂, bond to *N (a back bond)", "note": "No path was found."}, {"member": "2, (*N)Si(OH)₃, bond to *N (a back bond)", "note": "Its own record lists a doubt.", "r²SCAN+rVV10": 1.38, "HSE06-D3(BJ)": 1.45, "rev-vdW-DF2": 1.31, "RPBE": 1.23}], "agreement": {"margin": 0.03, "all methods but RPBE": {"on_each_member's_sign": {"agree": 2, "disagree": 0}, "on_each_pair's_order": {"agree": 1, "disagree": 0}}, "all methods": {"on_each_member's_sign": {"agree": 2, "disagree": 0}, "on_each_pair's_order": {"agree": 1, "disagree": 0}}, "HSE06-D3(BJ) against r²SCAN+rVV10": {"on_each_member's_sign": {"agree": 2, "disagree": 0}, "on_each_pair's_order": {"agree": 1, "disagree": 0}, "mean_difference": 0.075, "mean_absolute_difference_as_percent_of_the_mean_size": 4.1, "mean_absolute_difference_in_changes_between_members_as_percent_of_their_mean_size": 1.1}, "rev-vdW-DF2 against r²SCAN+rVV10": {"on_each_member's_sign": {"agree": 2, "disagree": 0}, "on_each_pair's_order": {"agree": 1, "disagree": 0}, "mean_difference": -0.045, "mean_absolute_difference_as_percent_of_the_mean_size": 2.5, "mean_absolute_difference_in_changes_between_members_as_percent_of_their_mean_size": 5.7}, "RPBE against r²SCAN+rVV10": {"on_each_member's_sign": {"agree": 2, "disagree": 0}, "on_each_pair's_order": {"agree": 1, "disagree": 0}, "mean_difference": -0.005, "mean_absolute_difference_as_percent_of_the_mean_size": 8.0, "mean_absolute_difference_in_changes_between_members_as_percent_of_their_mean_size": 33.0}}}, {"quantity": "the saddle's energy from the gas, in eV", "methods_and_checks": ["Plane-wave PAW DFT on slabs in VASP 6.6.1, with no zero-point terms. A learned potential proposed the structures, r²SCAN+rVV10 converged them, and any other method is a single point on those. Where 17 saddles from the same search were set against experiments, mostly for small molecules on silicon and metals, r²SCAN+rVV10's energy from the gas was off by 0.38 eV on average (70% of their mean size), and too low in 16. Against seven measured activation energies of eliminations from silanes, halodisilanes and germanes in the gas, r²SCAN+rVV10 with zero-point terms was off by 0.18 eV on average (8%), and missed our mark on the changes between like reactions (0.28 eV off, or about 100% of their mean size). On those molecules ωB97M-V (7%) and CCSD(T) (5%) met our marks. The highest step of one atom's removal didn't predict the measured activation energies of eight whole etches of Si and SiO₂, and missed our mark. Three of those, all by halogens or their atoms, had a stage for which no path to a stable product was found, and the other five were off by 0.8 eV on average (about 80%). These checks, and any counts of repeated searches, are from calculations in our DFT code, another code. The quickest 26 of 28 steps that were searched afresh in both codes had the same sort of outcome, though in one a search found only a part of the path. Their r²SCAN+rVV10 barriers and other energies differed by a mean 0.018 eV (under 2%), and by at most 0.05 eV but for two reaction energies (0.13 and 0.28 eV), whose searches probably found different products. The other 2 weren't compared. RPBE has no dispersion term, so can put a state that dispersion binds, as it does a large adsorbed molecule, far too high. The methods' agreement is therefore also counted without it."], "members": [{"member": "0, (*N)₃Si(OH), bond to *N (a back bond)", "note": "Its own record lists a doubt.", "r²SCAN+rVV10": 1.57, "HSE06-D3(BJ)": 1.69, "rev-vdW-DF2": 1.63, "RPBE": 2.2}, {"member": "1, (*N)₂Si(OH)₂, bond to *N (a back bond)", "note": "No path was found."}, {"member": "2, (*N)Si(OH)₃, bond to *N (a back bond)", "note": "Its own record lists a doubt.", "r²SCAN+rVV10": 0.78, "HSE06-D3(BJ)": 0.88, "rev-vdW-DF2": 0.76, "RPBE": 1.02}], "agreement": {"margin": 0.03, "all methods but RPBE": {"on_each_member's_sign": {"agree": 2, "disagree": 0}, "on_each_pair's_order": {"agree": 1, "disagree": 0}}, "all methods": {"on_each_member's_sign": {"agree": 2, "disagree": 0}, "on_each_pair's_order": {"agree": 1, "disagree": 0}}, "HSE06-D3(BJ) against r²SCAN+rVV10": {"on_each_member's_sign": {"agree": 2, "disagree": 0}, "on_each_pair's_order": {"agree": 1, "disagree": 0}, "mean_difference": 0.11, "mean_absolute_difference_as_percent_of_the_mean_size": 9.4, "mean_absolute_difference_in_changes_between_members_as_percent_of_their_mean_size": 2.5}, "rev-vdW-DF2 against r²SCAN+rVV10": {"on_each_member's_sign": {"agree": 2, "disagree": 0}, "on_each_pair's_order": {"agree": 1, "disagree": 0}, "mean_difference": 0.02, "mean_absolute_difference_as_percent_of_the_mean_size": 3.4, "mean_absolute_difference_in_changes_between_members_as_percent_of_their_mean_size": 10.1}, "RPBE against r²SCAN+rVV10": {"on_each_member's_sign": {"agree": 2, "disagree": 0}, "on_each_pair's_order": {"agree": 1, "disagree": 0}, "mean_difference": 0.435, "mean_absolute_difference_as_percent_of_the_mean_size": 37.0, "mean_absolute_difference_in_changes_between_members_as_percent_of_their_mean_size": 49.4}}}, {"quantity": "the adsorption energy, in eV", "methods_and_checks": ["Plane-wave PAW DFT on slabs in VASP 6.6.1, with no zero-point terms. A learned potential proposed the structures, r²SCAN+rVV10 converged them, and any other method is a single point on those. Where 17 saddles from the same search were set against experiments, mostly for small molecules on silicon and metals, r²SCAN+rVV10's energy from the gas was off by 0.38 eV on average (70% of their mean size), and too low in 16. Against seven measured activation energies of eliminations from silanes, halodisilanes and germanes in the gas, r²SCAN+rVV10 with zero-point terms was off by 0.18 eV on average (8%), and missed our mark on the changes between like reactions (0.28 eV off, or about 100% of their mean size). On those molecules ωB97M-V (7%) and CCSD(T) (5%) met our marks. The highest step of one atom's removal didn't predict the measured activation energies of eight whole etches of Si and SiO₂, and missed our mark. Three of those, all by halogens or their atoms, had a stage for which no path to a stable product was found, and the other five were off by 0.8 eV on average (about 80%). These checks, and any counts of repeated searches, are from calculations in our DFT code, another code. The quickest 26 of 28 steps that were searched afresh in both codes had the same sort of outcome, though in one a search found only a part of the path. Their r²SCAN+rVV10 barriers and other energies differed by a mean 0.018 eV (under 2%), and by at most 0.05 eV but for two reaction energies (0.13 and 0.28 eV), whose searches probably found different products. The other 2 weren't compared. RPBE has no dispersion term, so can put a state that dispersion binds, as it does a large adsorbed molecule, far too high. The methods' agreement is therefore also counted without it."], "members": [{"member": "0, (*N)₃Si(OH), bond to *N (a back bond)", "note": "Its own record lists a doubt.", "r²SCAN+rVV10": -0.69, "HSE06-D3(BJ)": -0.65, "rev-vdW-DF2": -0.62, "RPBE": -0.2}, {"member": "1, (*N)₂Si(OH)₂, bond to *N (a back bond)", "note": "Its own record lists a doubt.", "r²SCAN+rVV10": -0.62, "HSE06-D3(BJ)": -0.57, "rev-vdW-DF2": -0.54, "RPBE": -0.14}, {"member": "2, (*N)Si(OH)₃, bond to *N (a back bond)", "note": "Its own record lists a doubt.", "r²SCAN+rVV10": -0.59, "HSE06-D3(BJ)": -0.58, "rev-vdW-DF2": -0.55, "RPBE": -0.21}], "agreement": {"margin": 0.03, "all methods but RPBE": {"on_each_member's_sign": {"agree": 3, "disagree": 0}, "on_each_pair's_order": {"agree": 2, "disagree": 0, "too_close_to_tell": 1}}, "all methods": {"on_each_member's_sign": {"agree": 3, "disagree": 0}, "on_each_pair's_order": {"agree": 1, "disagree": 0, "too_close_to_tell": 2}}, "HSE06-D3(BJ) against r²SCAN+rVV10": {"on_each_member's_sign": {"agree": 3, "disagree": 0}, "on_each_pair's_order": {"agree": 2, "disagree": 0, "too_close_to_tell": 1}, "mean_difference": 0.0333, "mean_absolute_difference_as_percent_of_the_mean_size": 5.3, "mean_absolute_difference_in_changes_between_members_as_percent_of_their_mean_size": 40.0}, "rev-vdW-DF2 against r²SCAN+rVV10": {"on_each_member's_sign": {"agree": 3, "disagree": 0}, "on_each_pair's_order": {"agree": 2, "disagree": 0, "too_close_to_tell": 1}, "mean_difference": 0.0633, "mean_absolute_difference_as_percent_of_the_mean_size": 10.0, "mean_absolute_difference_in_changes_between_members_as_percent_of_their_mean_size": 40.0}, "RPBE against r²SCAN+rVV10": {"on_each_member's_sign": {"agree": 3, "disagree": 0}, "on_each_pair's_order": {"agree": 1, "disagree": 0, "too_close_to_tell": 2}, "mean_difference": 0.45, "mean_absolute_difference_as_percent_of_the_mean_size": 71.1, "mean_absolute_difference_in_changes_between_members_as_percent_of_their_mean_size": 110.0}}}, {"quantity": "the reaction energy, in eV", "methods_and_checks": ["Plane-wave PAW DFT on slabs in VASP 6.6.1, with no zero-point terms. A learned potential proposed the structures, r²SCAN+rVV10 converged them, and any other method is a single point on those. Where 17 saddles from the same search were set against experiments, mostly for small molecules on silicon and metals, r²SCAN+rVV10's energy from the gas was off by 0.38 eV on average (70% of their mean size), and too low in 16. Against seven measured activation energies of eliminations from silanes, halodisilanes and germanes in the gas, r²SCAN+rVV10 with zero-point terms was off by 0.18 eV on average (8%), and missed our mark on the changes between like reactions (0.28 eV off, or about 100% of their mean size). On those molecules ωB97M-V (7%) and CCSD(T) (5%) met our marks. The highest step of one atom's removal didn't predict the measured activation energies of eight whole etches of Si and SiO₂, and missed our mark. Three of those, all by halogens or their atoms, had a stage for which no path to a stable product was found, and the other five were off by 0.8 eV on average (about 80%). These checks, and any counts of repeated searches, are from calculations in our DFT code, another code. The quickest 26 of 28 steps that were searched afresh in both codes had the same sort of outcome, though in one a search found only a part of the path. Their r²SCAN+rVV10 barriers and other energies differed by a mean 0.018 eV (under 2%), and by at most 0.05 eV but for two reaction energies (0.13 and 0.28 eV), whose searches probably found different products. The other 2 weren't compared. RPBE has no dispersion term, so can put a state that dispersion binds, as it does a large adsorbed molecule, far too high. The methods' agreement is therefore also counted without it."], "members": [{"member": "0, (*N)₃Si(OH), bond to *N (a back bond)", "note": "Its own record lists a doubt. It's to the lowest product found. The path's own is -0.72 eV in r²SCAN+rVV10.", "r²SCAN+rVV10": -0.81, "HSE06-D3(BJ)": -0.68, "rev-vdW-DF2": -0.64, "RPBE": -0.08}, {"member": "1, (*N)₂Si(OH)₂, bond to *N (a back bond)", "note": "Its own record lists a doubt. It's to the lowest product found. The first search's product gives -0.05 eV in r²SCAN+rVV10. ", "r²SCAN+rVV10": -1.3, "HSE06-D3(BJ)": -1.15, "rev-vdW-DF2": -1.15, "RPBE": -0.86}, {"member": "2, (*N)Si(OH)₃, bond to *N (a back bond)", "note": "Its own record lists a doubt.", "r²SCAN+rVV10": 0.04, "HSE06-D3(BJ)": 0.16, "rev-vdW-DF2": 0.07, "RPBE": -0.84}], "agreement": {"margin": 0.03, "all methods but RPBE": {"on_each_member's_sign": {"agree": 3, "disagree": 0}, "on_each_pair's_order": {"agree": 3, "disagree": 0}}, "all methods": {"on_each_member's_sign": {"agree": 2, "disagree": 1}, "on_each_pair's_order": {"agree": 1, "disagree": 1, "too_close_to_tell": 1}}, "HSE06-D3(BJ) against r²SCAN+rVV10": {"on_each_member's_sign": {"agree": 3, "disagree": 0}, "on_each_pair's_order": {"agree": 3, "disagree": 0}, "mean_difference": 0.133, "mean_absolute_difference_as_percent_of_the_mean_size": 18.6, "mean_absolute_difference_in_changes_between_members_as_percent_of_their_mean_size": 2.2}, "rev-vdW-DF2 against r²SCAN+rVV10": {"on_each_member's_sign": {"agree": 3, "disagree": 0}, "on_each_pair's_order": {"agree": 3, "disagree": 0}, "mean_difference": 0.117, "mean_absolute_difference_as_percent_of_the_mean_size": 16.3, "mean_absolute_difference_in_changes_between_members_as_percent_of_their_mean_size": 10.4}, "RPBE against r²SCAN+rVV10": {"on_each_member's_sign": {"agree": 2, "disagree": 1}, "on_each_pair's_order": {"agree": 1, "disagree": 1, "too_close_to_tell": 1}, "mean_difference": 0.0967, "mean_absolute_difference_as_percent_of_the_mean_size": 95.3, "mean_absolute_difference_in_changes_between_members_as_percent_of_their_mean_size": 120.1}}}]}